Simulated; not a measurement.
{"material": "amorphous SiO₂/largely crystalline HfO₂ with an oxide layer of 50% Ca and 50% Pr", "family": "dipole layers between amorphous silica and largely crystalline hafnia", "design": {"dopant": "Pr", "codopant": "Ca", "share": 50}, "added_cations_1e14_per_cm2": {"Ca": 3.63, "Pr": 3.63}, "method": "Learned potentials made this structure. NEP89 quenched the two films, and PET-MAD relaxed them, and then, with every mass set to 25 u, melted the middle of the stack at 5000 K, held it at 3200 K for 4.5 ps, cooled it to 1400 K in 9 ps and then to 100 K, and relaxed it. r²SCAN in our DFT code at 500 eV (PAW, Γ point, dipole correction) then relaxed it for up to 12 steps, towards 0.12 eV/Å. Atoms tagged 0 stayed where the potentials put them, and those tagged 2 moved as one body. The undoped stacks' and crystalline oxides' values were calculated beforehand in our DFT code, with the same PAW files. A threshold shift is the vacuum step of a blank, which is the same stack with a layer of HfO₂, less this stack's. The learned potential is poor for open 4f shells, so it melted La in place of Pr, and only the DFT relaxation tells the two apart. There Pr is trivalent, with its 4f electrons held in the core, so their levels are left out of the gap.", "check_against_measurements": "This method missed its check: for six elements, differences between mean shifts were 0.32 V off, where 0.25 was allowed and predicting no change gives 0.44. That supports a large change's direction, and not its size. The other quantities are unchecked. No measured shift was compared for Ca. No measured shift was compared for Pr.", "limits": "There is no silicon channel, gate metal or fixed charge, and the layer was put at the interface by hand. The potentials have no explicit long-range electrostatics. PET-MAD's energies favour large dipoles more than r²SCAN's do, so it probably exaggerates differences between layers. The slab's free faces can set its gap. The melt's height is fixed by an assumed volume for each oxide, which the added thickness mostly repeats.", "note": "This is one small glass. Its step scatters from glass to glass by 0.6 to 1.2 V, depending on the layer, so only the mean of many is a prediction. A state's shares are as our DFT code divides it among the atoms, and another division would give other shares.", "caution": "Some of these results are doubtful; see the notes after them.", "zero_of_the_shifts": "The blank only adds HfO₂ to HfO₂, which should shift nothing, yet its vacuum step lies 0.26 ± 0.05 V from that of the stack with no layer, for an unknown cause. So the zero of these shifts is unsure by about that much, and those from the blank were mostly more negative than the measured ones.", "threshold_shift_of_all_cells_V": {"mean": -0.807, "standard_error": 0.086, "cells": 125, "mean_from_the_stack_with_no_layer": -0.549}, "r2SCAN": {"vacuum_step_hafnia_less_silica_eV": -0.313, "slab_gap_eV": 4.01, "highest_filled_state_shares": {"O": 0.92, "Si": 0.0, "Hf": 0.01, "Ca": 0.02, "Pr": 0.05}, "lowest_empty_state_shares": {"O": 0.64, "Si": 0.12, "Hf": 0.02, "Ca": 0.08, "Pr": 0.14}, "threshold_shift_V": -0.963, "largest_force_left_eV_per_angstrom": 0.375, "dopants": {"Ca": {"effective_coordination_number": 4.68, "oxygen_bond_angstrom": 2.331, "share_of_its_oxygens_on_Si": 0.5, "share_of_its_oxygens_on_Hf": 0.5}, "Pr": {"effective_coordination_number": 4.94, "oxygen_bond_angstrom": 2.355, "share_of_its_oxygens_on_Si": 0.31, "share_of_its_oxygens_on_Hf": 0.62}}, "Si_O_Si_bridges": 44, "oxygens_on_one_Si": 8, "O_O_bonds": 0}, "structure_from_the_learned_potentials": {"cell_angstrom": [10.5, 10.5, 29.0], "elements": "O O O O O O Si O Si Si Si O O O O O Si Si Si O O O O O O Si Si Si O O O Si O O O O Si O O O O Si O O O O Si Si O O Si Si O O Si O O O O O Si Si Si Si O O O Si O O O Si O O Hf O O Hf Hf Hf O O O Hf O O O O Hf O O O Hf O O Hf O O O O Hf O Hf O O Hf O O O O O O Hf Hf Hf O Hf Hf O O O Hf Hf O Hf O O O Hf O Hf O O O O O O O O Hf Hf O O Hf Ca Pr Pr Ca Pr Ca O O O O O Pr Ca O O O O O", "tags": "010001100100101110101101100111011110100001101111011100001100000110101010222211121121122122122121222111221222211122111111122211121211212121222211111111111111111111", "positions_angstrom": [[2.609, 7.785, 8.292], [5.174, 3.188, 12.365], [5.663, 5.964, 8.509], [4.306, 8.141, 6.344], [8.296, 1.01, 6.181], [9.075, 6.604, 11.969], [9.104, 2.25, 11.076], [8.242, 5.737, 7.504], [5.286, 4.387, 8.443], [1.073, 3.652, 12.157], [10.488, 8.053, 6.458], [6.395, 3.799, 7.434], [2.434, 2.759, 12.345], [2.153, 3.563, 5.724], [5.492, 3.608, 9.849], [1.028, 9.685, 9.637], [3.855, 2.566, 13.128], [8.825, 5.439, 6.018], [1.309, 8.136, 9.174], [3.838, 4.085, 7.781], [5.032, 0.413, 10.663], [3.733, 8.639, 15.042], [0.274, 1.742, 6.014], [7.503, 2.308, 11.342], [5.538, 9.405, 12.949], [6.728, 1.001, 6.511], [0.624, 3.317, 6.258], [3.779, 7.14, 14.478], [7.869, 6.79, 9.753], [9.652, 0.692, 10.788], [6.477, 1.127, 8.139], [5.981, 0.012, 9.317], [2.884, 7.036, 13.08], [7.248, 9.786, 9.919], [5.38, 6.897, 14.065], [6.797, 8.0, 7.528], [0.525, 3.319, 9.365], [1.538, 8.068, 5.94], [9.853, 0.628, 8.209], [2.889, 5.972, 6.269], [6.051, 10.086, 6.087], [2.051, 8.124, 12.137], [1.222, 1.84, 9.565], [4.785, 4.361, 5.364], [4.115, 0.932, 13.127], [1.125, 4.213, 10.588], [4.447, 10.247, 12.03], [0.239, 0.563, 9.525], [9.567, 6.902, 5.72], [9.435, 3.116, 9.74], [6.324, 7.997, 13.29], [7.682, 6.279, 11.288], [9.976, 4.324, 5.688], [4.895, 9.647, 8.409], [7.15, 6.618, 8.322], [6.222, 2.207, 5.527], [0.75, 8.504, 13.011], [1.533, 7.489, 10.666], [7.487, 4.775, 5.255], [0.604, 3.731, 7.813], [3.409, 4.463, 6.247], [5.507, 8.925, 7.09], [6.265, 3.812, 5.813], [6.292, 3.438, 11.242], [7.679, 8.349, 14.061], [0.049, 7.833, 8.11], [0.99, 4.672, 13.372], [2.859, 7.511, 6.709], [7.093, 4.815, 11.511], [9.984, 9.557, 6.109], [10.123, 2.779, 12.244], [9.77, 0.587, 6.602], [8.793, 3.714, 21.731], [1.8, 8.965, 21.738], [7.044, 10.379, 22.216], [3.544, 1.319, 23.745], [3.484, 2.454, 19.772], [3.52, 0.96, 18.32], [1.711, 3.596, 19.561], [5.295, 2.466, 23.319], [7.066, 7.591, 19.909], [1.736, 10.148, 18.225], [3.549, 9.01, 23.696], [0.031, 0.915, 18.388], [5.329, 4.859, 17.914], [1.797, 6.244, 21.928], [7.046, 6.57, 23.74], [0.035, 7.577, 19.45], [7.045, 5.129, 22.215], [1.796, 3.716, 21.734], [8.728, 4.877, 18.018], [5.299, 3.712, 21.732], [3.545, 10.378, 22.219], [7.018, 4.922, 20.056], [8.795, 8.963, 21.734], [7.037, 6.175, 18.462], [0.047, 6.57, 23.742], [5.294, 0.992, 21.93], [7.046, 1.32, 23.741], [7.128, 0.648, 16.265], [0.07, 6.409, 17.606], [0.043, 4.843, 20.065], [8.795, 2.467, 23.316], [3.547, 3.761, 23.69], [3.603, 4.964, 19.994], [1.798, 7.714, 23.32], [1.796, 0.993, 21.93], [0.045, 1.321, 23.743], [3.548, 6.568, 23.741], [5.255, 2.132, 17.991], [1.667, 2.253, 17.931], [1.893, 4.982, 18.0], [0.046, 10.38, 22.219], [3.546, 5.129, 22.214], [8.812, 8.68, 19.651], [8.747, 10.125, 18.268], [5.264, 3.506, 19.548], [3.585, 6.232, 18.343], [3.28, 0.656, 16.341], [1.987, 7.517, 17.791], [10.384, 0.423, 16.305], [5.296, 7.716, 23.316], [1.796, 2.466, 23.318], [0.045, 9.011, 23.694], [5.292, 8.79, 19.594], [3.563, 10.138, 20.039], [5.357, 7.356, 18.022], [8.796, 0.99, 21.928], [1.774, 8.701, 19.621], [5.294, 8.964, 21.731], [6.953, 0.938, 18.345], [8.549, 7.45, 17.799], [5.296, 6.241, 21.926], [0.032, 2.344, 19.863], [7.043, 9.012, 23.691], [3.874, 3.171, 14.601], [7.046, 3.763, 23.692], [6.963, 10.141, 20.056], [0.043, 3.762, 23.689], [0.046, 5.13, 22.216], [8.796, 7.716, 23.319], [8.797, 6.242, 21.928], [0.037, 10.078, 20.095], [8.849, 3.559, 19.621], [5.092, 0.045, 15.396], [10.168, 6.466, 14.014], [1.755, 9.481, 15.948], [5.434, 4.678, 15.414], [8.967, 3.344, 15.976], [2.116, 4.032, 15.87], [5.264, 10.116, 18.063], [8.803, 2.17, 18.014], [7.03, 2.429, 19.788], [3.125, 9.334, 11.795], [7.576, 4.64, 15.166], [8.612, 9.377, 16.066], [8.729, 8.957, 11.166], [3.535, 7.606, 19.827], [10.48, 7.728, 16.026], [3.46, 5.982, 15.575], [6.625, 7.398, 11.819], [0.075, 5.064, 16.008]]}, "structure_after_r2SCAN": {"cell_angstrom": [10.5, 10.5, 29.0], "elements": "O O O O O O Si O Si Si Si O O O O O Si Si Si O O O O O O Si Si Si O O O Si O O O O Si O O O O Si O O O O Si Si O O Si Si O O Si O O O O O Si Si Si Si O O O Si O O O Si O O Hf O O Hf Hf Hf O O O Hf O O O O Hf O O O Hf O O Hf O O O O Hf O Hf O O Hf O O O O O O Hf Hf Hf O Hf Hf O O O Hf Hf O Hf O O O Hf O Hf O O O O O O O O Hf Hf O O Hf Ca Pr Pr Ca Pr Ca O O O O O Pr Ca O O O O O", "tags": "010001100100101110101101100111011110100001101111011100001100000110101010222211121121122122122121222111221222211122111111122211121211212121222211111111111111111111", "positions_angstrom": [[2.609, 7.785, 8.292], [5.108, 3.412, 12.305], [5.663, 5.964, 8.509], [4.306, 8.141, 6.344], [8.296, 1.01, 6.181], [8.901, 6.829, 11.907], [9.014, 2.283, 11.033], [8.242, 5.737, 7.504], [5.286, 4.387, 8.443], [0.882, 3.88, 12.083], [10.488, 8.053, 6.458], [6.395, 3.799, 7.434], [2.288, 3.065, 12.178], [2.153, 3.563, 5.724], [5.472, 3.584, 9.815], [1.078, 9.771, 9.53], [3.703, 2.88, 12.972], [8.825, 5.439, 6.018], [1.301, 8.194, 9.146], [3.838, 4.085, 7.781], [4.895, 0.67, 10.494], [3.44, 9.137, 14.786], [0.274, 1.742, 6.014], [7.43, 2.322, 11.377], [5.373, 9.655, 12.695], [6.728, 1.001, 6.511], [0.624, 3.317, 6.258], [3.703, 7.624, 14.377], [7.798, 6.905, 9.741], [9.636, 0.741, 10.784], [6.477, 1.127, 8.139], [5.918, 0.08, 9.314], [2.94, 7.339, 12.926], [7.123, 9.871, 10.039], [5.352, 7.475, 14.182], [6.797, 8.0, 7.528], [0.414, 3.376, 9.353], [1.538, 8.068, 5.94], [9.853, 0.628, 8.209], [2.889, 5.972, 6.269], [6.051, 10.086, 6.087], [2.011, 8.372, 12.043], [1.166, 1.937, 9.618], [4.785, 4.361, 5.364], [3.938, 1.234, 12.927], [0.877, 4.41, 10.512], [4.283, 10.535, 11.853], [0.241, 0.62, 9.526], [9.567, 6.902, 5.72], [9.322, 3.095, 9.661], [6.216, 8.303, 13.072], [7.532, 6.383, 11.258], [9.976, 4.324, 5.688], [4.895, 9.647, 8.409], [7.15, 6.618, 8.322], [6.222, 2.207, 5.527], [0.719, 8.785, 12.925], [1.468, 7.606, 10.656], [7.487, 4.775, 5.255], [0.604, 3.731, 7.813], [3.409, 4.463, 6.247], [5.507, 8.925, 7.09], [6.265, 3.812, 5.813], [6.268, 3.509, 11.214], [7.692, 8.813, 13.512], [0.049, 7.833, 8.11], [0.692, 4.886, 13.3], [2.859, 7.511, 6.709], [7.172, 4.835, 11.324], [9.984, 9.557, 6.109], [9.99, 2.9, 12.206], [9.77, 0.587, 6.602], [8.436, 4.648, 21.129], [1.443, 9.899, 21.136], [6.686, 11.313, 21.614], [3.186, 2.253, 23.143], [3.189, 3.314, 19.174], [3.177, 1.817, 17.696], [1.428, 4.425, 19.017], [4.938, 3.4, 22.717], [6.647, 8.501, 19.494], [1.352, 11.022, 17.661], [3.192, 9.944, 23.094], [-0.299, 1.813, 17.812], [5.075, 5.801, 17.468], [1.439, 7.177, 21.326], [6.689, 7.504, 23.138], [-0.42, 8.521, 18.786], [6.688, 6.063, 21.613], [1.439, 4.65, 21.132], [8.38, 6.108, 17.622], [4.941, 4.646, 21.13], [3.188, 11.312, 21.618], [6.671, 5.793, 19.514], [8.438, 9.897, 21.132], [6.629, 7.198, 17.999], [-0.31, 7.504, 23.14], [4.937, 1.926, 21.328], [6.688, 2.254, 23.139], [6.852, 1.464, 15.616], [-0.21, 6.954, 17.326], [-0.251, 5.799, 19.378], [8.437, 3.401, 22.714], [3.19, 4.695, 23.088], [3.269, 5.831, 19.429], [1.44, 8.648, 22.718], [1.439, 1.927, 21.328], [-0.312, 2.255, 23.141], [3.19, 7.502, 23.139], [4.915, 3.115, 17.277], [1.402, 3.108, 17.33], [1.584, 5.825, 17.514], [-0.312, 11.314, 21.617], [3.189, 6.063, 21.612], [8.366, 9.679, 19.042], [8.441, 11.175, 17.674], [4.95, 4.404, 18.988], [3.272, 7.126, 17.781], [2.928, 1.293, 15.771], [1.716, 8.397, 17.271], [10.073, 1.204, 15.642], [4.939, 8.649, 22.714], [1.438, 3.4, 22.716], [-0.312, 9.945, 23.092], [4.903, 9.711, 19.042], [3.206, 11.048, 19.418], [4.949, 8.332, 17.476], [8.438, 1.924, 21.326], [1.396, 9.563, 19.04], [4.937, 9.898, 21.129], [6.644, 1.856, 17.674], [7.773, 8.709, 17.237], [4.939, 7.175, 21.324], [-0.32, 3.276, 19.242], [6.686, 9.946, 23.089], [3.631, 3.61, 14.37], [6.688, 4.697, 23.09], [6.633, 11.068, 19.421], [-0.315, 4.696, 23.087], [-0.312, 6.064, 21.614], [8.439, 8.649, 22.717], [8.439, 7.176, 21.326], [-0.335, 11.005, 19.504], [8.484, 4.532, 18.976], [4.796, 0.488, 15.106], [9.934, 6.89, 13.92], [1.41, 10.057, 15.489], [5.33, 4.782, 15.337], [8.935, 3.559, 15.02], [1.857, 4.587, 15.522], [4.957, 11.069, 17.485], [8.539, 3.212, 17.29], [6.733, 3.328, 19.103], [2.964, 9.633, 11.594], [7.328, 4.833, 14.495], [8.336, 10.124, 15.528], [8.678, 9.086, 11.24], [3.178, 8.503, 19.309], [10.055, 8.31, 15.731], [3.283, 6.515, 15.471], [6.312, 7.312, 11.793], [-0.28, 5.512, 15.736]]}, "notes_on_the_results": {"known_limit": "Where our DFT code holds a lanthanide's 4f shell in the core, it uses pslibrary's PAW files with an added f projector. That projector was set by agreement with VASP, so a repeat in VASP isn't wholly independent. "}, "run_times": ["melt and quench of 2 cells with the learned potential PET-MAD, 64 runs (162 atoms): 2,072 to 5,404 s each on 4 vCPUs (AMD EPYC, Intel Xeon).", "r²SCAN relaxation in our DFT code, 126 runs (162 atoms): 146 to 1,388 s each on 16 vCPUs (AMD EPYC, Intel Xeon).", "HSE06 single point in our DFT code, 4 runs (162 atoms): 453 to 1,267 s each on 16 vCPUs (AMD EPYC, Intel Xeon)."]}